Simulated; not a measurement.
{"formula": "Cs3Co2Cl8", "space_group": "R-3m", "property": "relaxed structure and formation energy", "method": {"name": "r²SCAN+U+rVV10 (U = 2.3 eV on Co)", "program": "dft", "known_error": "On oxides and halides with a U in our tests, it missed measured formation enthalpies by 0.03 eV per atom and volumes by 2% on average. Its competing phases and elements may have used any of our builds. Put on one zero, their energies agreed within 0.13 meV per atom in nine of ten, but about one magnetic run in fifty ended in another state."}, "notes": ["A learned potential took the relaxation's first steps, and DFT finished it. No distortion of lower symmetry was looked for, except any that an order of spins or orbitals brings, so the crystal may be unstable against one.", "The hull is built from a list of measured and predicted phases of these elements, in the same method. Most of those were relaxed by a learned potential and then loosely by DFT, which in a few left the potential's cell as it was.", "The energies of the metals with a U, and of O₂, F₂ and Cl₂, each have a shift that is fitted to measured formation enthalpies.", "The states at the Fermi level are averaged over about 0.1 eV.", "A label such as Cs1 counts that element's sites, in the structure's order.", "The formation energy is relative to bcc Cs, Co's fitted energy and Cl₂'s fitted energy.", "Our list of phases has no other structure of this formula, so none was compared.", "r²SCAN+U+rVV10 can choose the wrong magnetic order, or give one to a crystal that really has none."], "caution": "Some of these results are doubtful; see the notes after them.", "structure": {"cell": {"a": 7.139, "c": 27.838}, "sites": [["Cs", "3a", 0, 0, 0], ["Cs", "6c", 0, 0, 0.2079], ["Co", "6c", 0, 0, 0.4093], ["Cl", "6c", 0, 0, 0.3297], ["Cl", "18h", 0.1681, 0.8319, 0.5626]], "relaxed_in": "r²SCAN+U+rVV10 (U = 2.3 eV on Co)", "before_relaxation": {"source": "a calculated one from the Alexandria database", "space_group": "R-3m", "cell": {"a": 7.373, "c": 28.722}, "sites": [["Cs", "3a", 0, 0, 0], ["Cs", "6c", 0, 0, 0.2097], ["Co", "6c", 0, 0, 0.4093], ["Cl", "6c", 0, 0, 0.3326], ["Cl", "18h", 0.1636, 0.8364, 0.5644]]}}, "values": {"formation_energy_eV_per_atom": -1.568, "energy_above_hull_meV_per_atom": 46, "band_gap_eV": 0.0, "states_at_fermi_level_per_eV_per_atom": 0.64, "unenhanced_sommerfeld_coefficient_mJ_per_K2_per_mol_of_atoms": 1.5, "density_g_per_cm3": 3.24, "volume_Å3_per_atom": 31.5, "magnetic_order": "antiferromagnetic", "kind_of_order_is_decided_in_this_method": false, "net_moment_μB_per_formula_unit": 0.0, "dimensions_of_bonding": 3, "is_polar": false, "nearest_neighbours_Å": {"Co–Cl": 2.22, "Cs–Cl": 3.39}, "neighbours": {"Cs1": "12 Cl (6 at 3.54 and 6 at 4.12 Å)", "Cs2": "10 Cl (1 at 3.39, 3 at 3.54 and 6 at 3.62 Å)", "Co": "4 Cl at 2.22 Å [CoCl₄ tetrahedron]", "Cl1": "1 Co at 2.22 Å and 4 Cs (1 at 3.39 and 3 at 4.12 Å)", "Cl2": "1 Co at 2.22 Å and 4 Cs (2 at 3.54 and 2 at 3.62 Å)"}, "lowest_mixture_of_other_formulas": [{"formula": "CsCoCl3", "space_group": "P6_3/mmc", "share_of_atoms": 0.577, "formation_energy_eV_per_atom": -1.615, "structure_is_from": "the Materials Project"}, {"formula": "Cs2CoCl4", "space_group": "Pnma", "share_of_atoms": 0.269, "formation_energy_eV_per_atom": -1.82, "structure_is_from": "the Materials Project"}, {"formula": "CsCl3", "space_group": "Pnma", "share_of_atoms": 0.154, "formation_energy_eV_per_atom": -1.248, "structure_is_by_analogy": true}], "energy_above_that_mixture_meV_per_atom": 46}, "notes_on_the_results": {"notes": ["The relaxed crystal is itself among the listed phases, one from Alexandria.", "The magnetic order is undecided, since the lowest states are too close to rank with confidence.", "In its magnetic order, a distortion strains the crystal by up to 0.6% and shifts atoms by up to 0.02 Å, which is averaged out in the structure that is given.", "Occupations of the d shells' natural orbitals, out of 1 for each spin, with U = 2.3 eV on Co: Co, majority 1.00 × 5 and minority 0.99, 0.71, 0.18 × 2, 0.15.", "The electrons with a U may settle in several states, and this is the lowest that a search found in this cell.", "The crystal comes out as a metal with its U, which suits insulators: a U favours moments, and an order of charges or orbitals that would open a gap can be missed."]}, "run_times": {"relaxation_and_ground_state": ["The learned potential PET-OMat, first guess at the structure, which DFT may not use (13 atoms): 13 s on 4 vCPUs (AMD EPYC).", "r²SCAN+U+rVV10 single point (13 atoms, 25 k-points, spin-polarised): 90 s on 4 vCPUs (Intel Xeon).", "r²SCAN+U+rVV10 single point, 2 runs (spin-polarised, light settings): 3.0 min (26 atoms, 24 k-points) and 5.4 min (52 atoms, 16 k-points) on 16 vCPUs (Intel Xeon).", "r²SCAN+U+rVV10 search for the lowest filling of the orbitals, 3 runs (spin-polarised, light settings): from 1.7 min (26 atoms, 4 k-points) to 11 min (13 atoms, 9 k-points) on 4 vCPUs (Intel Xeon), summing to 23 min.", "r²SCAN+U+rVV10 single point, 7 runs (13 atoms): from 23 s (48 k-points, light settings) to 1.8 min (25 k-points, spin-polarised) on 4 vCPUs, summing to 4.8 min.", "r²SCAN+U+rVV10 single point, 17 runs (spin-polarised): from 6 s (13 atoms, 60 k-points, light settings) to 93 s (26 atoms, 120 k-points) on 16 vCPUs, summing to 7.2 min.", "r²SCAN+U+rVV10 relaxation, 6 runs (spin-polarised): from 20 s (13 atoms, 96 k-points, 5 steps) to 3.5 min (26 atoms, 64 k-points, 9 steps) on 16 vCPUs, summing to 7.0 min.", "r²SCAN+U+rVV10 single point with band energies (26 atoms, 120 k-points, bands at 120 k-points, spin-polarised): 70 s on 16 vCPUs (AMD EPYC).", "Together these used 8.3 vCPU-hours."]}}